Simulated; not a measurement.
{"formula": "Pb3ZrTi2O9", "space_group": "Pmm2", "property": "point defect", "of": {"defect": "Pb on Zr's site"}, "method": {"name": "HSE06 supercell at one k-point, with the atoms held where r²SCAN left them after a search in PBEsol, and corrected for its size", "program": "VASP 6.6.1, with our DFT code for the band gap and the permittivities, and pydefect 0.10.1 for the correction"}, "notes": ["Charges from +2 to −2 were calculated, in a supercell of 90 atoms whose images lie 9.6 Å apart. There, at one mean-value k-point, away from Γ, VASP relaxed 18 defect structures with PBEsol, and then, with r²SCAN, the best at each charge that the defect held. A relaxation stops, often at its first step in the second functional, once it is predicted to gain under 4 meV more in the first or 8 meV in the second, and that gain is counted. One that runs out of steps may have up to 50 meV left. The size correction (after Kumagai and Oba) uses a static permittivity of 18 to 131 by axis.", "An electron that might trap itself beside it wasn't sought. Only the nearest neighbours are listed, so longer bonds may be left out.", "In such a compound of Pb and Ti, HSE06's gap may be too wide as well as too narrow, and the levels' depths err with it.", "The remaining notes are on the crystal's structure and ground state.", "The gap in r²SCAN is typically 20 to 30% too narrow, by our tests."], "caution": "Some of these results are doubtful; see the notes after them.", "structure": {"cell": {"a": 3.965, "b": 11.792, "c": 4.367}, "sites": [["Pb", "1a", 0, 0, 0], ["Pb", "2g", 0, 0.3251, 0.0011], ["Zr", "1d", 0.5, 0.5, 0.5586], ["Ti", "2h", 0.5, 0.1622, 0.5511], ["O", "1b", 0, 0.5, 0.6613], ["O", "1c", 0.5, 0, 0.6529], ["O", "1d", 0.5, 0.5, 0.1114], ["O", "2g", 0, 0.1625, 0.6438], ["O", "2h", 0.5, 0.163, 0.1517], ["O", "2h", 0.5, 0.3231, 0.6486]], "relaxed_in": "r²SCAN", "starting_structure": "a calculated one from the Materials Project"}, "values": {"host_band_gap_eV": 3.39, "stable_charges": [0, -2], "transition_levels": [{"charges": "0/-2", "above_valence_band_eV": 1.98, "below_conduction_band_eV": 1.41}]}, "ground_state": {"method": "r²SCAN", "program": "our DFT code", "energy_above_hull_meV_per_atom": 23, "magnetic_order": "none"}, "notes_on_the_results": {"notes": ["VASP then ran HSE06 on three of the defect's structures and on the perfect cell, with the atoms held. Those are the states that were stable in r²SCAN or might become so, and the hybrid hasn't tested any other charge. The valence-band top is the perfect cell's highest level, moved by r²SCAN's step from its k-point to the true top, and the gap of 3.4 eV is HSE06's by our DFT code. These values leave out spin–orbit coupling, which narrows the ground state's gap by 0.02 eV.", "As the Fermi level rises through the gap, the defect's charge goes from 0 to −2. (0/−2) lies 1.98 eV above the valence-band top and 1.41 eV below the conduction-band bottom. It takes more than one electron at once (negative U), and there the charge −1 lies 0.43 eV higher. No positive state was found to be stable in the gap.", "Counting from the valence-band top, the study from r²SCAN's energies, in the same gap, has (0/−2) at 1.89 eV.", "At a charge of 0, it has 6 O at 2.04 to 2.37 Å, where Zr had 6 O at 1.95 to 2.41 Å. At a charge of −2, it has 5 O at 2.26 to 2.44 Å, where Zr had 5 O at 1.95 to 2.12 Å, and lies 0.5 Å off the site, and one O atom has moved 1.1 Å away from the defect's site.", "Another form of this crystal is 2 meV per atom lower, so this one may be unstable to a distortion that this supercell can't hold."], "on_the_method": {"known_error": "This sort of defect wasn't checked systematically, but donors' levels deeper than 0.1 eV were 0.3 eV from measured ones on average, and anion vacancies' 0.5 eV."}}, "run_times": {"this_property": ["Our DFT code, r²SCAN single point (15 atoms, 50 k-points): 11 s on 4 vCPUs (AMD EPYC).", "Our DFT code, HSE06 single point with band energies (15 atoms, 50 k-points, bands at 5 k-points): 1.9 min on 16 vCPUs (AMD EPYC).", "Our DFT code, r²SCAN single point with band energies (15 atoms, 96 k-points, bands at 4 k-points): 15 s on 4 vCPUs (AMD EPYC).", "Our DFT code, r²SCAN DFPT Γ-point phonons, permittivity and Born charges with their ground state (15 atoms, 72 k-points, further k-points of its own for the field's response): 53 s on 16 vCPUs (AMD EPYC).", "Our DFT code, r²SCAN DFPT Γ-point phonons with their ground state (15 atoms, 288 k-points): 2.2 min on 16 vCPUs (AMD EPYC).", "pydefect, finite-size charge corrections, 25 runs: 2 to 13 s each on 4 vCPUs, summing to 1.9 min.", "Its runs, timed or not, include those on the perfect crystal, and the semilocal search for the defect's structures."]}}